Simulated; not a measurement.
{"formula": "Sr2RhIr3Si4", "space_group": "P-4m2", "property": "plasma frequency and Fermi velocity", "method": {"name": "r²SCAN", "program": "The DFT code and BoltzTraP2 26.3.1", "known_error": "In our tests on 28 metals, its plasma frequencies missed the measured ones by 13% in the median and were mostly too high, most of all in the magnets Fe and FeSn, at 1.7 and 2.6 times the measured."}, "notes": ["BoltzTraP2 interpolated the bands from 288 irreducible k-points. The sums over the Fermi surface are at 300 K, without spin–orbit coupling. The plasma frequency is Drude's, unscreened. All electrons are taken to have one mean free path λ, which isn't calculated. Correlations that make electrons heavier are left out."], "structure": {"cell": {"a": 4.183, "c": 10.057}, "sites": [["Sr", "2g", 0, 0.5, 0.252], ["Rh", "1a", 0, 0, 0], ["Ir", "1b", 0.5, 0.5, 0], ["Ir", "2g", 0, 0.5, 0.6246], ["Si", "1c", 0.5, 0.5, 0.5], ["Si", "1d", 0, 0, 0.5], ["Si", "2g", 0, 0.5, 0.8779]], "relaxed_in": "r²SCAN", "starting_structure": "a calculated one from the Alexandria database"}, "values": {"plasma_frequency_eV": 4.03, "rms_fermi_velocity_1e5_m_per_s": 5.13, "resistivity_times_mean_free_path_1e-16_ohm_m2": 16.4, "lowest_plasma_frequency_eV": 1.97, "highest_plasma_frequency_eV": 4.74, "resistivity_times_mean_free_path_along_best_axis_1e-16_ohm_m2": 12.0, "resistivity_times_mean_free_path_along_worst_axis_1e-16_ohm_m2": 61.2}, "ground_state": {"method": "r²SCAN", "program": "dft", "energy_above_hull_meV_per_atom": 73, "magnetic_order": "none"}, "notes_on_the_results": {"notes": ["The plasma frequency is 4.74 eV in the ab plane and 1.97 along c, with a root mean square of 4.03. On their own k-mesh, these sums have 0.42 states per eV and atom at the Fermi level.", "The resistivity times λ is 12.0 × 10⁻¹⁶ Ω m² in the ab plane and 61.2 along c, with a harmonic mean of 16.4."]}, "run_times": {"this_property": ["r²SCAN single point with band energies (10 atoms, 256 k-points, bands at 50 k-points): 15 s on 4 vCPUs (AMD EPYC).", "r²SCAN single point with band energies, 4 runs (10 atoms, 256 k-points): from 15 s (bands at 288 k-points) to 19 s (bands at 320 k-points) on 16 vCPUs (AMD EPYC), summing to 67 s.", "BoltzTraP2, band interpolation and Boltzmann transport, 3 runs (10 atoms, 10 bands): from 6 s (50 irreducible k-points) to 7 s (288 irreducible k-points) on 4 vCPUs (AMD EPYC), summing to 20 s.", "Together these used 20 vCPU-minutes."]}}